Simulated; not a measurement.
{"formula": "Cu3Fe4V6O24", "space_group": "P1", "property": "surface energy and band edges", "of": {"face": "(0 1 0)", "terminations": ["O, with O at 0.41 Å beneath it as cut", "O, with O at 0.46 Å beneath it as cut"]}, "method": {"name": "r²SCAN+U (U = 2.5 eV on Fe and 1 eV on V) on a slab", "program": "dft"}, "notes": ["The cut isn't flat, but goes round some atoms.", "The cut breaks 9.6 Fe–O (2.08 to 2.13 Å) and 3.2 Cu–O (1.98 to 2.19 Å) bonds per nm², for the two new faces together.", "The slab's two sides differ, so its energy and stress are their means, and any pair of numbers is in the order of the terminations.", "With a U, the d or f electrons at a face may have several states, and no other was sought.", "The slab is bare and stoichiometric. A learned potential (PET-OMat) chose its cut.", "The remaining notes are on the crystal's structure and ground state.", "r²SCAN+U can choose the wrong magnetic order, or give one to a crystal that really has none."], "caution": "Some of these results are doubtful; see the notes after them.", "values": {"mean_surface_energy_J_per_m2": null, "ionisation_energy_eV": null, "electron_affinity_eV": null}, "structure": {"cell": {"a": 6.576, "b": 8.023, "c": 9.761, "alpha": 106.26, "beta": 103.54, "gamma": 102.26}, "sites": [["Cu", "1a", 0, 0, 0], ["Cu", "1a", 0.272, 0.7817, 0.2792], ["Cu", "1a", 0.7189, 0.2016, 0.7041], ["Fe", "1a", 0.048, 0.7075, 0.5144], ["Fe", "1a", 0.3857, 0.4454, 0.1114], ["Fe", "1a", 0.6251, 0.5515, 0.8929], ["Fe", "1a", 0.9627, 0.2984, 0.4951], ["V", "1a", 0.114, 0.6066, 0.8424], ["V", "1a", 0.2241, 0.156, 0.7733], ["V", "1a", 0.4193, 0.2362, 0.3856], ["V", "1a", 0.5957, 0.7736, 0.6282], ["V", "1a", 0.7835, 0.8464, 0.2328], ["V", "1a", 0.8958, 0.3962, 0.1679], ["O", "1a", 0.0066, 0.2111, 0.671], ["O", "1a", 0.0801, 0.5614, 0.6517], ["O", "1a", 0.1338, 0.5212, 0.1556], ["O", "1a", 0.1364, 0.8225, 0.9278], ["O", "1a", 0.1861, 0.9394, 0.6891], ["O", "1a", 0.211, 0.1916, 0.9577], ["O", "1a", 0.242, 0.2882, 0.478], ["O", "1a", 0.3189, 0.0168, 0.2723], ["O", "1a", 0.3354, 0.537, 0.9272], ["O", "1a", 0.3476, 0.742, 0.4977], ["O", "1a", 0.4475, 0.3633, 0.2733], ["O", "1a", 0.4787, 0.2689, 0.7698], ["O", "1a", 0.5281, 0.7287, 0.2298], ["O", "1a", 0.568, 0.6356, 0.7322], ["O", "1a", 0.6685, 0.2757, 0.5219], ["O", "1a", 0.6743, 0.4592, 0.0767], ["O", "1a", 0.7062, 0.9897, 0.7546], ["O", "1a", 0.7697, 0.7263, 0.5302], ["O", "1a", 0.7961, 0.8114, 0.0486], ["O", "1a", 0.8229, 0.0627, 0.3232], ["O", "1a", 0.8771, 0.1816, 0.0857], ["O", "1a", 0.8824, 0.4814, 0.8576], ["O", "1a", 0.9266, 0.4431, 0.3578], ["O", "1a", 0.9977, 0.7821, 0.3294]], "relaxed_in": "r²SCAN+U (U = 2.5 eV on Fe and 1 eV on V)", "starting_structure": "a measured one from the Crystallography Open Database", "slab": {"atoms": 111, "thickness_A": 22.1, "surface_cell": {"a": 6.58, "b": 9.76, "gamma": 76.5}}}, "ground_state": {"method": "r²SCAN+U", "program": "dft", "energy_above_hull_meV_per_atom": 0, "magnetic_order": "ferrimagnetic", "kind_of_order_is_decided_in_this_method": false}, "notes_on_the_results": {"notes": ["As cut, the slab has an electric field inside, from a polar cut or from charge that passes between its sides, and it wasn't relaxed. Another termination of this face needn't have one. Such a field tilts a slab's levels, and makes its energy depend on its thickness. So its figures are unreliable, and none is given as a value.", "The remaining notes are on the crystal's structure and ground state.", "The crystal's relaxation began in space group P-1 with 37 atoms in the primitive cell, and didn't keep that symmetry.", "The magnetic order is undecided, since the lowest states are too close to rank with confidence.", "The gap depends on the order: in r²SCAN+U and on the same k-points, another state, with opposed spins and no net moment, has a gap that is 0.15 eV narrower.", "The crystal has moments on Cu, which has no U, and in our tests on such compounds the gap in r²SCAN+U was typically a third of HSE06's."], "on_the_method": {"known_error": "None applies, since it gives no value."}}, "run_times": {"this_property": ["The learned potential PET-OMat, first guess at the structure, which DFT may not use (37 atoms): 19 s on 4 vCPUs (Intel Xeon).", "The learned potential PET-OMat, screening and relaxations of candidate slabs, 8 runs: from 9 s (at most 96 atoms) to 13 min (at most 200 atoms, 9 faces) on 16 vCPUs (AMD EPYC), summing to 37 min.", "r²SCAN+U single point, 22 runs (spin-polarised): from 46 s (37 atoms, 32 k-points) to 16 min (185 atoms, 8 k-points, cell with vacuum) on 16 vCPUs (AMD EPYC), summing to 2.0 h.", "r²SCAN+U single point, 4 runs (spin-polarised, cell with vacuum): from 9.0 min (111 atoms, 63 k-points) to 56 min (222 atoms, 27 k-points) on 32 vCPUs, summing to 1.7 h.", "r²SCAN+U relaxation in a fixed cell, 4 runs (spin-polarised, cell with vacuum): from 2.4 min (74 atoms, 6 k-points, 5 steps) to 4.5 min (74 atoms, 24 k-points, 3 steps) on 16 vCPUs (AMD EPYC), summing to 14 min.", "r²SCAN+U relaxation in a fixed cell (111 atoms, 24 k-points, spin-polarised, cell with vacuum, 10 steps): 15 min on 32 vCPUs (AMD EPYC).", "r²SCAN+U single point with band energies, 2 runs (spin-polarised): 33 s (37 atoms, 20 k-points, bands at 1 k-point) and 7.3 min (111 atoms, 15 k-points, bands at 17 k-points, cell with vacuum) on 16 vCPUs (AMD EPYC).", "r²SCAN+U single point with band energies (111 atoms, 54 k-points, bands at 17 k-points, spin-polarised, cell with vacuum): 14 min on 32 vCPUs (AMD EPYC).", "HSE06 single point with band energies (37 atoms, 20 k-points, bands at 2 k-points, spin-polarised): 1.8 min on 32 vCPUs (AMD EPYC).", "HSE06 single point (74 atoms, 6 k-points, spin-polarised, cell with vacuum): 8.0 min on 16 vCPUs (AMD EPYC).", "HSE06 single point (74 atoms, 8 k-points, spin-polarised, cell with vacuum): 9.1 min on 32 vCPUs (AMD EPYC).", "Together these used 126 vCPU-hours.", "These runs were for 7 cuts of its faces together."]}}